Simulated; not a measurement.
{"formula": "KTlReF6", "space_group": "P-31c", "property": "relaxed structure and formation energy", "method": {"name": "r²SCAN", "program": "our DFT code", "known_error": "On oxides and halides in our tests, it missed measured formation enthalpies by 0.07 eV per atom and volumes by 1% on average. Its competing phases and elements may have used any of our builds. Put on one zero, their energies agreed within 0.13 meV per atom in nine of ten, but about one magnetic run in fifty ended in another state."}, "notes": ["A learned potential took the relaxation's first steps, and DFT finished it. No distortion of lower symmetry was looked for, except any that an order of spins or orbitals brings, so the crystal may be unstable against one.", "The values with spin–orbit coupling rest on a further run, with no atom moved and the spins started along c. All the others leave it out. In our tests on six compounds, our DFT code and VASP differed by 0.01 eV per atom on average in the coupling's effect on the formation energy.", "The hull is built from a list of measured and predicted phases of these elements, in the same method. Most of those were relaxed by a learned potential and then loosely by DFT, which in a few left the potential's cell as it was.", "In our tests the cohesive energies of 22 transition metals missed by 0.4 eV per atom on average, and a compound carries its elements' errors in proportion.", "Without spin–orbit coupling, which lowers free atoms of Tl, Pb, Bi and Po, the cohesive energy is too high.", "The formation energy is relative to bcc K, hcp Tl, hcp Re and F₂ molecules.", "Our list of phases has no other structure of this formula, so none was compared.", "With spin–orbit coupling a gap in r²SCAN is usually too narrow, so it needn't be nearer the real one than the gap without.", "The magnetic orders were compared without spin–orbit coupling, which is strong on Re, and can change which is lowest.", "r²SCAN can choose the wrong magnetic order, or give one to a crystal that really has none."], "caution": "Some of these results are doubtful; see the notes after them.", "values": {"formation_energy_eV_per_atom": -2.472, "energy_above_hull_meV_per_atom": 38, "cohesive_energy_eV_per_atom": 4.22, "band_gap_eV": 2.3, "gap_is_direct": false, "least_direct_gap_eV": 2.92, "density_g_per_cm3": 5.33, "volume_Å3_per_atom": 18.83, "magnetic_order": "ferromagnetic", "kind_of_order_is_decided_in_this_method": false, "net_moment_μB_per_formula_unit": 3.0, "formation_energy_with_spin_orbit_eV_per_atom": -2.442, "band_gap_with_spin_orbit_eV": 2.1, "dimensions_of_bonding": 3, "is_polar": false, "nearest_neighbours_Å": {"Re–F": 1.96, "K–F": 2.68, "Tl–F": 2.77}, "neighbours": {"K": "6 F at 2.68 Å", "Tl": "6 F at 2.77 Å [TlF₆ octahedron, angles 79 to 101°]", "Re": "6 F at 1.96 Å [ReF₆ octahedron, angles 87 to 93°]", "F": "1 Re at 1.96 Å, 1 K at 2.68 Å and 1 Tl at 2.77 Å"}, "shortest_distances_of_other_pairs_Å": {"K–Re": 3.75}, "lowest_mixture_of_other_formulas": [{"formula": "K2ReF6", "space_group": "P-3m1", "share_of_atoms": 0.5, "formation_energy_eV_per_atom": -2.774, "structure_is_from": "the Materials Project"}, {"formula": "Tl2ReF6", "space_group": "P-3m1", "share_of_atoms": 0.5, "formation_energy_eV_per_atom": -2.245, "structure_is_from": "OQMD"}], "energy_above_that_mixture_meV_per_atom": 38}, "structure": {"cell": {"a": 6.487, "c": 9.301}, "sites": [["K", "2c", "1/3", "2/3", 0.25], ["Tl", "2b", 0, 0, 0], ["Re", "2d", "2/3", "1/3", 0.25], ["F", "12i", 0.079, 0.4144, 0.6344]], "relaxed_in": "r²SCAN", "before_relaxation": {"source": "a calculated one from the Alexandria database", "space_group": "P-31c", "cell": {"a": 6.583, "c": 9.438}, "sites": [["K", "2c", "1/3", "2/3", 0.25], ["Tl", "2b", 0, 0, 0], ["Re", "2d", "2/3", "1/3", 0.25], ["F", "12i", 0.0791, 0.4141, 0.6351]]}}, "notes_on_the_results": {"notes": ["The lowest orders that were compared lie within 1 meV per magnetic atom of each other, so in this method the crystal would order only below about 10 K, if at all, unless other pairs of spins couple more strongly.", "Through its 6 F, Tl shares corners with 6 Re. Through its 6 F, Re shares corners with 6 Tl. That count leaves out K.", "The magnetic order is undecided, since the lowest states are too close to rank with confidence.", "The gap depends on the order: in r²SCAN and on the same k-points, another state, with opposed spins and no net moment, has a gap that is 0.21 eV wider.", "The band gap runs from the top of the valence bands at a point near k = (0.67, −0.33, 0.25) in the majority spin to the bottom of the conduction bands at Γ in the other. The least direct gap within one spin lies at Γ. Here k is in the reciprocal axes of the conventional cell.", "Without a U, the gap in r²SCAN of a compound with moments on an open d shell can be several times too narrow."]}, "run_times": {"relaxation_and_ground_state": ["The learned potential PET-MAD, first guess at the structure, which DFT may not use (18 atoms): 21 s on 4 vCPUs (AMD EPYC).", "Our DFT code, r²SCAN single point, 6 runs: from 9 s (18 atoms, 24 k-points, light settings) to 25 s (36 atoms, 12 k-points, spin-polarised, light settings) on 4 vCPUs (Intel Xeon), summing to 1.7 min.", "Our DFT code, r²SCAN single point, 3 runs (36 atoms, 12 k-points, spin-polarised, light settings): 11 to 14 s each on 16 vCPUs (Intel Xeon), summing to 37 s.", "Our DFT code, r²SCAN relaxation, 3 runs (18 atoms, spin-polarised): from 14 s (24 k-points, 8 steps) to 27 s (144 k-points, 2 steps) on 16 vCPUs (Intel Xeon), summing to 55 s.", "Our DFT code, r²SCAN single point with band energies, 3 runs (18 atoms, 144 k-points, spin-polarised): from 11 s (bands at 26 k-points) to 29 s (bands at 51 k-points) on 16 vCPUs, summing to 52 s.", "Our DFT code, r²SCAN single point with band energies (18 atoms, 3×3×3 k-mesh, bands at 11 k-points, spin-polarised): 26 s on 4 vCPUs (Intel Xeon).", "Our DFT code, r²SCAN+SOC single point with band energies, 2 runs (18 atoms, 3×3×3 k-mesh): 13 s (bands at 11 k-points) and 24 s (with a search for the band edges over many further k-points) on 16 vCPUs.", "Together these used 58 vCPU-minutes."]}}